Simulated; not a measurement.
{"material": "Cu₃Se₂ on AlGaAs₂(001)", "family": "metallic compounds on III–V and II–VI semiconductors", "design": {"semiconductor": "AlGaAs2", "face": "(001)", "contact": "Cu3Se2"}, "name": "Cu₃Se₂ on AlGaAs₂(001)", "semiconductor": "AlGaAs2", "semiconductor_face": "(001)", "contact": "Cu3Se2", "contact_structure": "relaxed from COD 9009856", "contact_space_group": "P-42_1m", "spin": "none, so any magnetic order is left out", "terminating_element": null, "segregated_element": null, "method": "Periodic cells of alternating semiconductor and contact, each with two interfaces and its own orientation of the contact, which takes the strain. The learned potential PET-MAD chose each cell's endings and arrangement. Our DFT code then relaxed all but the semiconductor's middle in r²SCAN (PAW, 480 eV). A barrier joins r²SCAN's Fermi level to the bulk's HSE06 band edges through the electrostatic potential in that middle, with spin–orbit coupling in the valence edge. It and the interface energy are means of the cell's two interfaces. The interface energy is against the bulk semiconductor and the strained contact, whose strain energy is the learned potential's, at the chemical potentials given, which are in the middle of any range that is left free, and against the pure element for any added atoms. That with no reservoir has each cell at the potentials that favour it least, of those that the two crystals allow with the difference between the two mixed elements held as given. A relaxation has settled once its forces are under 0.12 eV/Å and the next step promises under 0.03 eV, or once they are under 0.35 eV/Å and two steps have gained under 0.03 eV.", "check_against_measurements": {"summary": "This method failed its comparison with measurements on such contacts. Against 47 published barriers of cleanly laid contacts on III–V crystals, nearly all pure metals and two on an antimony-covered face, it was 0.30 eV off (root mean square), and 0.19 eV too low on average. The difference between two contacts on one crystal was 0.22 eV off, which is worse than the 0.17 eV of predicting none, though the difference between two semiconductors under one metal did beat that. These compounds, the ordered alloys and interface energies are unchecked. So these values are this method's, and aren't known to be a real contact's.", "properties": {}}, "notes": ["arsenic's chemical potential is against its layers as r²SCAN relaxed them, which lie much further apart than in grey arsenic", "every interface is clean and at 0 K; the search lets the outer 3 to 4 Å of each crystal mix, which for a reactive metal can take up most or all of the contact, as that may be only 11 Å thick", "the search is short and can miss the lowest arrangement, and the barriers have no image lowering or band bending", "the k-mesh is shifted to leave out the zone's centre, so states at a band's very edge aren't sampled; a negative barrier means that the Fermi level lies in the band, and its size is rough", "VASP supplied the band edges' small steps from the k-mesh to the true extrema, and the spin–orbit shift", "the two mixed elements' chemical potentials differ as the energies of formation of AlAs and GaAs do, or as nearly as the contact allows", "AlGaAs₂ is an ordered crystal, which stands for the alloy with equal parts", "a parent compound's calculated gap is 0.2 to 0.4 eV too narrow, so this crystal's is probably narrower than the real alloy's"], "caution": "Some of these results are doubtful; see the notes after them.", "electron_barrier_eV": 1.05, "hole_barrier_eV": 0.69, "hse06_band_gap_eV": 1.74, "interface_energy_J_per_m2": 0.22, "interface_energy_with_no_reservoir_J_per_m2": 0.53, "values_are": "means over the cells", "cells_without_a_result": 0, "barrier_standard_error_eV": 0.17, "barrier_standard_error_is": "from these cells' scatter", "chemical_potentials_against_the_elements_eV": {"Al": -0.79, "Ga": -0.45, "As": -0.45, "Cu": -0.16, "Se": -0.24}, "cells": [{"contact_face": "(001)", "contact_strains_percent": [0.3, 0.3], "area_angstrom2": 80.6, "formula": "Al25As40Cu42Ga20Se32", "electron_barrier_eV": 0.89, "hole_barrier_eV": 0.85, "interface_energy_J_per_m2": 0.15, "rough_electron_barriers_at_the_semiconductors_upper_and_lower_faces_from_the_field_in_its_middle_eV": [0.77, 1.02], "k_mesh": [4, 4, 1], "largest_force_eV_per_angstrom": 0.046, "relaxation_settled": true, "thickest_mixed_layer_angstrom": 0.0, "contact_atoms": 74, "contact_atoms_over_3.6_angstrom_from_the_semiconductors": 61, "structure_from_the_learned_potential": {"lattice_angstrom": [[4.015, 8.029, 0.0], [-8.029, 4.015, 0.0], [-3.33, -2.317, 41.534]], "species": ["Cu", "Cu", "Cu", "Cu", "Cu", "Se", "Cu", "Se", "Se", "Cu", "Cu", "Cu", "Cu", "Cu", "Se", "Se", "Se", "Se", "Se", "Al", "Al", "Al", "Al", "Al", "As", "As", "As", "As", "As", "Ga", "Ga", "Ga", "Ga", "Ga", "As", "As", "As", "As", "As", "Al", "Al", "Al", "Al", "Al", "As", "As", "As", "As", "As", "Ga", "Ga", "Ga", "Ga", "Ga", "As", "As", "As", "As", "As", "Al", "Al", "Al", "Al", "Al", "As", "As", "As", "As", "As", "Ga", "Ga", "Ga", "Ga", "Ga", "As", "As", "As", "As", "As", "Al", "Al", "Al", "Al", "Al", "As", "As", "As", "As", "As", "Ga", "Ga", "Ga", "Ga", "Ga", "As", "As", "As", "As", "As", "Al", "Al", "Al", "Al", "Al", "Se", "Se", "Se", "Se", "Se", "Cu", "Cu", "Cu", "Cu", "Se", "Cu", "Se", "Se", "Cu", "Cu", "Cu", "Cu", "Cu", "Cu", "Cu", "Cu", "Cu", "Cu", "Se", "Se", "Se", "Se", "Se", "Se", "Se", "Se", "Cu", "Cu", "Cu", "Cu", "Cu", "Cu", "Cu", "Cu", "Cu", "Cu", "Cu", "Cu", "Se", "Se", "Se", "Se", "Se", "Se", "Se", "Se", "Cu", "Cu", "Cu", "Cu"], "cartesian_positions_angstrom": [[-0.582, 5.249, -15.349], [0.619, 2.928, -14.866], [-1.31, 8.873, -14.987], [-3.184, 4.802, -15.015], [2.744, 6.71, -14.834], [0.461, 7.224, -14.04], [-6.949, 4.187, -13.733], [-3.28, 9.801, -13.85], [-5.112, 5.949, -13.985], [-1.882, 6.568, -13.561], [1.0, 4.941, -13.432], [-1.354, 3.957, -13.498], [-3.982, 7.673, -12.614], [-3.761, 4.756, -12.467], [1.977, 4.154, -11.361], [-1.946, 7.901, -11.298], [2.183, 8.073, -11.312], [-1.942, 3.971, -11.199], [-5.957, 4.036, -11.361], [-6.072, 6.057, -9.985], [2.019, 6.158, -9.93], [-2.027, 10.026, -9.969], [-2.023, 1.873, -9.861], [-1.986, 6.019, -9.821], [-4.062, 6.032, -8.536], [-4.01, 10.028, -8.531], [-0.042, 10.025, -8.522], [0.005, 2.034, -8.506], [0.035, 6.028, -8.477], [-4.04, 4.017, -7.108], [-8.007, 4.014, -7.11], [-4.011, 8.033, -7.098], [0.018, 4.024, -7.067], [-0.007, 8.035, -7.071], [-6.023, 4.013, -5.661], [2.024, 4.014, -5.655], [2.021, 8.033, -5.674], [-2.019, 4.016, -5.68], [-2.014, 8.027, -5.659], [-2.007, 10.037, -4.256], [-6.022, 6.022, -4.256], [2.007, 6.022, -4.256], [-2.007, 2.007, -4.256], [-2.007, 6.022, -4.256], [0.0, 10.037, -2.844], [-4.015, 6.022, -2.844], [-4.015, 10.037, -2.844], [0.0, 2.007, -2.844], [0.0, 6.022, -2.844], [-4.015, 4.015, -1.422], [-4.015, 8.029, -1.422], [0.0, 0.0, -1.422], [0.0, 4.015, -1.422], [0.0, 8.029, -1.422], [-6.022, 4.015, 0.0], [2.007, 4.015, 0.0], [2.007, 8.029, 0.0], [-2.007, 4.015, 0.0], [-2.007, 8.029, 0.0], [-2.007, 10.037, 1.411], [-6.022, 6.022, 1.411], [2.007, 6.022, 1.411], [-2.007, 2.007, 1.411], [-2.007, 6.022, 1.411], [0.0, 10.037, 2.822], [-4.015, 6.022, 2.822], [-4.015, 10.037, 2.822], [0.0, 2.007, 2.822], [0.0, 6.022, 2.822], [-4.015, 4.015, 4.245], [-4.015, 8.029, 4.245], [0.0, 0.0, 4.245], [0.0, 4.015, 4.245], [0.0, 8.029, 4.245], [-6.02, 4.016, 5.672], [2.007, 4.007, 5.675], [2.009, 8.023, 5.672], [-2.006, 4.011, 5.674], [-2.007, 8.025, 5.672], [-2.001, 10.036, 7.073], [-1.997, 2.0, 7.078], [2.002, 6.015, 7.08], [-2.017, 6.019, 7.081], [-6.025, 6.016, 7.09], [-4.01, 10.036, 8.481], [0.011, 10.026, 8.486], [-4.02, 6.02, 8.508], [-0.011, 6.012, 8.494], [-0.001, 1.994, 8.514], [-4.005, 3.997, 9.906], [-4.011, 8.044, 9.909], [-4.013, 12.02, 9.924], [-0.002, 4.01, 9.921], [-0.01, 8.023, 9.902], [-6.004, 3.974, 11.327], [2.01, 4.068, 11.331], [-2.008, 4.005, 11.365], [1.984, 7.994, 11.349], [-2.002, 8.006, 11.337], [-5.923, 6.035, 12.624], [-1.983, 1.971, 12.716], [-2.029, 6.015, 12.765], [-2.087, 10.001, 12.747], [2.011, 6.035, 12.816], [0.095, 2.047, 13.985], [-4.015, 6.118, 14.101], [-0.04, 9.85, 14.172], [-0.054, 6.072, 14.315], [-4.031, 9.952, 14.202], [-4.511, 3.973, 14.97], [-0.44, 4.019, 15.376], [0.678, -0.026, 15.056], [-0.592, 8.029, 15.795], [-1.584, 2.598, 16.867], [-4.05, 2.366, 16.889], [-5.818, 4.558, 16.865], [-2.739, 8.147, 16.945], [-2.556, 10.412, 17.706], [-4.376, 6.492, 17.964], [-0.476, 4.453, 18.037], [-0.885, 7.04, 18.106], [-0.21, 0.75, 17.336], [1.329, 8.306, 18.089], [1.257, 5.958, 19.052], [-4.681, 4.007, 18.968], [-2.369, 2.932, 19.173], [-4.277, 8.859, 18.906], [-0.338, 9.558, 19.215], [-6.395, 7.617, 18.856], [-4.703, 11.24, 19.024], [-2.496, 5.367, 19.073], [0.35, 6.525, 21.253], [-5.688, 4.553, 21.054], [-1.305, 2.381, 21.198], [-3.373, 8.405, 21.14], [-0.967, 8.555, 21.338], [-6.899, 6.714, 21.068], [-4.102, 12.326, 21.135], [-2.111, 6.295, 21.244], [1.482, 8.469, 22.318], [-4.52, 6.474, 22.227], [-2.496, 10.483, 22.225], [-0.496, 4.472, 22.332], [1.335, 6.058, 23.548], [-4.65, 4.047, 23.201], [-2.379, 2.89, 23.324], [-4.294, 8.87, 23.395], [-0.444, 9.627, 23.448], [-6.439, 7.646, 23.348], [-4.607, 11.299, 23.309], [-2.574, 5.33, 23.422], [0.384, 6.574, 25.794], [-5.658, 4.567, 25.336], [-1.423, 2.323, 25.446], [-3.352, 8.405, 25.585], [-0.966, 8.683, 25.695], [-6.984, 6.751, 25.444], [-4.042, 12.408, 25.286], [-2.095, 6.311, 25.61]]}, "structure_relaxed_in_r2scan": {"lattice_angstrom": [[4.015, 8.029, 0.0], [-8.029, 4.015, 0.0], [-3.301, -2.294, 41.54]], "species": ["Cu", "Cu", "Cu", "Cu", "Cu", "Se", "Cu", "Se", "Se", "Cu", "Cu", "Cu", "Cu", "Cu", "Se", "Se", "Se", "Se", "Se", "Al", "Al", "Al", "Al", "Al", "As", "As", "As", "As", "As", "Ga", "Ga", "Ga", "Ga", "Ga", "As", "As", "As", "As", "As", "Al", "Al", "Al", "Al", "Al", "As", "As", "As", "As", "As", "Ga", "Ga", "Ga", "Ga", "Ga", "As", "As", "As", "As", "As", "Al", "Al", "Al", "Al", "Al", "As", "As", "As", "As", "As", "Ga", "Ga", "Ga", "Ga", "Ga", "As", "As", "As", "As", "As", "Al", "Al", "Al", "Al", "Al", "As", "As", "As", "As", "As", "Ga", "Ga", "Ga", "Ga", "Ga", "As", "As", "As", "As", "As", "Al", "Al", "Al", "Al", "Al", "Se", "Se", "Se", "Se", "Se", "Cu", "Cu", "Cu", "Cu", "Se", "Cu", "Se", "Se", "Cu", "Cu", "Cu", "Cu", "Cu", "Cu", "Cu", "Cu", "Cu", "Cu", "Se", "Se", "Se", "Se", "Se", "Se", "Se", "Se", "Cu", "Cu", "Cu", "Cu", "Cu", "Cu", "Cu", "Cu", "Cu", "Cu", "Cu", "Cu", "Se", "Se", "Se", "Se", "Se", "Se", "Se", "Se", "Cu", "Cu", "Cu", "Cu"], "cartesian_positions_angstrom": [[-0.599, 5.232, -15.356], [0.602, 2.902, -14.866], [-1.316, 8.829, -14.966], [-3.216, 4.794, -15.009], [2.728, 6.694, -14.82], [0.469, 7.268, -14.039], [-6.969, 4.213, -13.787], [-3.277, 9.818, -13.839], [-5.129, 5.932, -13.967], [-1.864, 6.492, -13.561], [0.951, 4.944, -13.435], [-1.387, 3.949, -13.502], [-3.945, 7.658, -12.6], [-3.758, 4.749, -12.454], [1.99, 4.154, -11.364], [-1.912, 7.906, -11.294], [2.184, 8.07, -11.295], [-1.914, 3.965, -11.194], [-5.947, 4.044, -11.333], [-6.065, 6.065, -9.979], [2.02, 6.15, -9.931], [-2.022, 10.027, -9.962], [-2.021, 1.87, -9.858], [-1.986, 6.023, -9.828], [-4.057, 6.035, -8.53], [-4.008, 10.028, -8.522], [-0.035, 10.023, -8.511], [0.008, 2.04, -8.498], [0.035, 6.026, -8.471], [-4.037, 4.018, -7.109], [-8.008, 4.018, -7.11], [-4.008, 8.033, -7.095], [0.017, 4.023, -7.064], [-0.005, 8.034, -7.07], [-6.023, 4.014, -5.664], [2.023, 4.016, -5.656], [2.022, 8.033, -5.674], [-2.018, 4.018, -5.678], [-2.011, 8.027, -5.658], [-2.007, 10.037, -4.256], [-6.022, 6.022, -4.256], [2.007, 6.022, -4.256], [-2.007, 2.007, -4.256], [-2.007, 6.022, -4.256], [0.0, 10.037, -2.844], [-4.015, 6.022, -2.844], [-4.015, 10.037, -2.844], [0.0, 2.007, -2.844], [0.0, 6.022, -2.844], [-4.015, 4.015, -1.422], [-4.015, 8.029, -1.422], [0.0, 0.0, -1.422], [0.0, 4.015, -1.422], [0.0, 8.029, -1.422], [-6.022, 4.015, 0.0], [2.007, 4.015, 0.0], [2.007, 8.029, 0.0], [-2.007, 4.015, 0.0], [-2.007, 8.029, 0.0], [-2.007, 10.037, 1.411], [-6.022, 6.022, 1.411], [2.007, 6.022, 1.411], [-2.007, 2.007, 1.411], [-2.007, 6.022, 1.411], [0.0, 10.037, 2.822], [-4.015, 6.022, 2.822], [-4.015, 10.037, 2.822], [0.0, 2.007, 2.822], [0.0, 6.022, 2.822], [-4.015, 4.015, 4.245], [-4.015, 8.029, 4.245], [0.0, 0.0, 4.245], [0.0, 4.015, 4.245], [0.0, 8.029, 4.245], [-6.021, 4.016, 5.666], [2.006, 4.007, 5.669], [2.008, 8.022, 5.667], [-2.007, 4.012, 5.668], [-2.008, 8.027, 5.667], [-2.0, 10.038, 7.073], [-1.998, 2.0, 7.076], [2.002, 6.014, 7.08], [-2.015, 6.02, 7.081], [-6.024, 6.016, 7.088], [-4.01, 10.034, 8.481], [0.012, 10.028, 8.485], [-4.019, 6.018, 8.505], [-0.009, 6.013, 8.495], [-0.002, 1.996, 8.509], [-4.004, 3.997, 9.908], [-4.011, 8.04, 9.911], [-4.016, 12.022, 9.92], [-0.004, 4.008, 9.923], [-0.01, 8.025, 9.906], [-6.01, 3.972, 11.318], [2.008, 4.063, 11.325], [-2.009, 4.008, 11.36], [1.987, 7.997, 11.34], [-2.003, 8.01, 11.334], [-5.924, 6.028, 12.629], [-1.983, 1.972, 12.716], [-2.019, 6.016, 12.772], [-2.096, 10.006, 12.748], [2.001, 6.034, 12.81], [0.092, 2.047, 13.986], [-4.012, 6.119, 14.094], [-0.045, 9.866, 14.152], [-0.04, 6.083, 14.298], [-4.042, 9.944, 14.186], [-4.5, 3.982, 14.992], [-0.426, 4.032, 15.376], [0.641, -0.035, 15.074], [-0.547, 8.074, 15.836], [-1.591, 2.617, 16.858], [-4.051, 2.379, 16.905], [-5.842, 4.574, 16.863], [-2.768, 8.162, 16.926], [-2.551, 10.418, 17.671], [-4.352, 6.496, 17.946], [-0.477, 4.446, 18.04], [-0.901, 6.983, 18.031], [-0.256, 0.756, 17.35], [1.311, 8.286, 18.074], [1.258, 5.943, 19.067], [-4.679, 4.001, 18.942], [-2.368, 2.939, 19.18], [-4.262, 8.862, 18.903], [-0.318, 9.568, 19.212], [-6.381, 7.608, 18.864], [-4.708, 11.24, 19.036], [-2.476, 5.365, 19.091], [0.35, 6.524, 21.274], [-5.686, 4.562, 21.044], [-1.284, 2.388, 21.208], [-3.362, 8.402, 21.134], [-0.95, 8.57, 21.337], [-6.883, 6.719, 21.09], [-4.096, 12.325, 21.133], [-2.104, 6.295, 21.263], [1.488, 8.476, 22.315], [-4.511, 6.468, 22.229], [-2.475, 10.481, 22.225], [-0.499, 4.469, 22.328], [1.333, 6.068, 23.524], [-4.663, 4.048, 23.212], [-2.37, 2.882, 23.323], [-4.29, 8.87, 23.384], [-0.441, 9.641, 23.443], [-6.424, 7.653, 23.364], [-4.591, 11.299, 23.31], [-2.587, 5.322, 23.422], [0.379, 6.578, 25.757], [-5.688, 4.568, 25.334], [-1.408, 2.327, 25.452], [-3.356, 8.407, 25.57], [-0.974, 8.682, 25.71], [-6.98, 6.74, 25.474], [-4.065, 12.399, 25.306], [-2.084, 6.31, 25.593]]}}, {"contact_face": "(001)", "contact_strains_percent": [0.3, 0.3], "area_angstrom2": 80.6, "formula": "Al25As40Cu42Ga20Se32", "electron_barrier_eV": 1.39, "hole_barrier_eV": 0.35, "interface_energy_J_per_m2": 0.2, "k_mesh": [4, 4, 1], "largest_force_eV_per_angstrom": 0.042, "relaxation_settled": true, "thickest_mixed_layer_angstrom": 2.6, "contact_atoms": 74, "contact_atoms_over_3.6_angstrom_from_the_semiconductors": 55, "structure_from_the_learned_potential": {"lattice_angstrom": [[4.015, 8.029, 0.0], [-8.029, 4.015, 0.0], [2.01, 1.116, 42.055]], "species": ["Cu", "Cu", "Cu", "Cu", "Cu", "Cu", "Cu", "Se", "Cu", "Se", "Se", "Cu", "Cu", "Cu", "Se", "Se", "Se", "Se", "Se", "Al", "Al", "Al", "Al", "Al", "As", "As", "As", "As", "As", "Ga", "Ga", "Ga", "Ga", "Ga", "As", "As", "As", "As", "As", "Al", "Al", "Al", "Al", "Al", "As", "As", "As", "As", "As", "Ga", "Ga", "Ga", "Ga", "Ga", "As", "As", "As", "As", "As", "Al", "Al", "Al", "Al", "Al", "As", "As", "As", "As", "As", "Ga", "Ga", "Ga", "Ga", "Ga", "As", "As", "As", "As", "As", "Al", "Al", "Al", "Al", "Al", "As", "As", "As", "As", "As", "Ga", "Ga", "Ga", "Ga", "Ga", "As", "As", "As", "As", "As", "Al", "Cu", "Al", "Al", "Al", "Cu", "Se", "Se", "Se", "Se", "Se", "Cu", "Al", "Cu", "Se", "Cu", "Cu", "Se", "Se", "Cu", "Cu", "Cu", "Cu", "Cu", "Cu", "Cu", "Cu", "Cu", "Se", "Se", "Se", "Se", "Se", "Se", "Se", "Se", "Cu", "Cu", "Cu", "Cu", "Cu", "Cu", "Cu", "Cu", "Cu", "Cu", "Cu", "Cu", "Se", "Se", "Se", "Se", "Se", "Se", "Se", "Se", "Cu", "Cu", "Cu", "Cu"], "cartesian_positions_angstrom": [[-4.292, 6.456, -16.128], [-2.041, 10.728, -16.004], [-6.516, 5.246, -16.095], [-0.164, 4.322, -15.168], [0.148, 8.039, -15.25], [-2.283, 7.376, -15.152], [2.573, 8.114, -14.798], [-0.081, 1.99, -14.286], [-5.102, 9.698, -14.113], [-2.814, 9.348, -14.141], [0.676, 6.241, -13.957], [-0.079, 3.628, -12.544], [-0.116, 0.467, -12.381], [-3.946, 8.367, -12.277], [-6.005, 4.018, -11.406], [-2.084, 4.029, -11.344], [1.985, 4.0, -11.319], [1.862, 8.089, -11.278], [-1.867, 7.992, -11.193], [-2.011, 10.064, -9.935], [-2.016, 2.061, -9.914], [2.001, 6.086, -9.91], [-6.009, 5.941, -9.928], [-1.999, 5.976, -9.88], [-4.026, 2.044, -8.506], [0.01, 2.023, -8.518], [-4.016, 10.043, -8.521], [-4.02, 6.002, -8.501], [0.01, 6.008, -8.488], [-0.001, 8.047, -7.107], [-4.012, 8.029, -7.108], [4.006, 8.04, -7.105], [0.021, 4.008, -7.077], [-4.023, 4.017, -7.067], [-6.036, 4.015, -5.657], [2.025, 4.013, -5.656], [2.003, 8.033, -5.668], [-2.0, 4.014, -5.658], [-2.005, 8.029, -5.671], [-2.007, 10.037, -4.256], [-6.022, 6.022, -4.256], [2.007, 6.022, -4.256], [-2.007, 2.007, -4.256], [-2.007, 6.022, -4.256], [0.0, 10.037, -2.844], [-4.015, 6.022, -2.844], [-4.015, 10.037, -2.844], [0.0, 2.007, -2.844], [0.0, 6.022, -2.844], [-4.015, 4.015, -1.422], [-4.015, 8.029, -1.422], [0.0, 0.0, -1.422], [0.0, 4.015, -1.422], [0.0, 8.029, -1.422], [-6.022, 4.015, 0.0], [2.007, 4.015, 0.0], [2.007, 8.029, 0.0], [-2.007, 4.015, 0.0], [-2.007, 8.029, 0.0], [-2.007, 10.037, 1.411], [-6.022, 6.022, 1.411], [2.007, 6.022, 1.411], [-2.007, 2.007, 1.411], [-2.007, 6.022, 1.411], [0.0, 10.037, 2.822], [-4.015, 6.022, 2.822], [-4.015, 10.037, 2.822], [0.0, 2.007, 2.822], [0.0, 6.022, 2.822], [-4.015, 4.015, 4.245], [-4.015, 8.029, 4.245], [0.0, 0.0, 4.245], [0.0, 4.015, 4.245], [0.0, 8.029, 4.245], [-6.024, 4.018, 5.666], [2.007, 4.018, 5.668], [2.011, 8.021, 5.673], [-2.006, 4.008, 5.668], [-2.005, 8.022, 5.668], [-2.024, 10.036, 7.071], [-2.002, 6.012, 7.086], [-6.028, 6.027, 7.082], [-1.998, 2.001, 7.085], [2.007, 6.017, 7.096], [-0.01, 10.025, 8.454], [-4.017, 6.038, 8.47], [-4.017, 10.048, 8.502], [0.004, 1.994, 8.512], [0.002, 5.975, 8.512], [-4.077, 4.012, 9.861], [-0.033, 8.017, 9.87], [-4.036, 8.039, 9.92], [-7.983, 4.012, 9.964], [0.024, 3.971, 9.986], [1.945, 8.057, 11.305], [-2.067, 4.002, 11.291], [-5.976, 4.081, 11.351], [-2.014, 7.993, 11.33], [-5.968, 7.972, 11.418], [-2.007, 10.066, 12.631], [-5.768, 5.97, 12.727], [1.96, 6.048, 12.675], [-2.203, 2.026, 12.706], [-2.003, 5.97, 12.72], [-4.981, 7.991, 13.84], [-0.066, 2.015, 13.816], [-3.992, 10.186, 14.001], [-0.119, 9.921, 14.227], [-0.047, 6.03, 14.173], [-3.791, 5.961, 14.301], [-7.63, 4.221, 15.18], [0.04, 3.847, 15.334], [-4.85, 4.024, 15.134], [-5.808, 8.126, 16.17], [0.209, 10.36, 16.706], [-4.823, 6.024, 16.806], [-1.61, 3.278, 16.995], [-6.319, 4.011, 17.055], [-0.362, 1.292, 17.422], [1.794, 5.516, 18.058], [-3.257, 9.976, 18.912], [-0.88, 5.106, 18.552], [-2.054, 7.532, 18.55], [-4.619, 7.673, 19.078], [-2.378, 1.651, 18.928], [0.379, 7.352, 19.181], [-6.236, 5.611, 18.858], [-0.822, 9.437, 18.683], [0.997, 3.744, 19.4], [-3.316, 5.676, 18.741], [2.767, 7.496, 18.85], [-4.042, 8.832, 21.12], [-2.084, 2.742, 21.038], [-0.224, 6.515, 21.34], [-6.279, 4.505, 20.979], [-1.972, 10.136, 21.194], [-0.051, 4.074, 21.493], [-2.289, 5.202, 20.951], [-4.365, 11.263, 21.203], [-4.161, 3.634, 22.082], [1.883, 5.667, 22.442], [-2.136, 7.727, 22.272], [-0.179, 1.61, 22.252], [-4.59, 7.792, 23.316], [-2.554, 1.795, 23.257], [0.291, 7.508, 23.573], [-5.784, 5.539, 23.098], [-0.962, 9.623, 23.386], [1.034, 3.578, 23.563], [-3.31, 5.711, 23.169], [2.742, 7.734, 23.486], [-4.106, 8.846, 25.413], [-1.963, 2.881, 25.372], [-0.168, 6.472, 25.747], [-6.136, 4.555, 25.272], [-1.981, 10.124, 25.579], [0.298, 3.532, 25.963], [-2.205, 5.251, 25.252], [-4.354, 11.343, 25.697]]}, "structure_relaxed_in_r2scan": {"lattice_angstrom": [[4.015, 8.029, 0.0], [-8.029, 4.015, 0.0], [1.988, 1.119, 42.06]], "species": ["Cu", "Cu", "Cu", "Cu", "Cu", "Cu", "Cu", "Se", "Cu", "Se", "Se", "Cu", "Cu", "Cu", "Se", "Se", "Se", "Se", "Se", "Al", "Al", "Al", "Al", "Al", "As", "As", "As", "As", "As", "Ga", "Ga", "Ga", "Ga", "Ga", "As", "As", "As", "As", "As", "Al", "Al", "Al", "Al", "Al", "As", "As", "As", "As", "As", "Ga", "Ga", "Ga", "Ga", "Ga", "As", "As", "As", "As", "As", "Al", "Al", "Al", "Al", "Al", "As", "As", "As", "As", "As", "Ga", "Ga", "Ga", "Ga", "Ga", "As", "As", "As", "As", "As", "Al", "Al", "Al", "Al", "Al", "As", "As", "As", "As", "As", "Ga", "Ga", "Ga", "Ga", "Ga", "As", "As", "As", "As", "As", "Al", "Cu", "Al", "Al", "Al", "Cu", "Se", "Se", "Se", "Se", "Se", "Cu", "Al", "Cu", "Se", "Cu", "Cu", "Se", "Se", "Cu", "Cu", "Cu", "Cu", "Cu", "Cu", "Cu", "Cu", "Cu", "Se", "Se", "Se", "Se", "Se", "Se", "Se", "Se", "Cu", "Cu", "Cu", "Cu", "Cu", "Cu", "Cu", "Cu", "Cu", "Cu", "Cu", "Cu", "Se", "Se", "Se", "Se", "Se", "Se", "Se", "Se", "Cu", "Cu", "Cu", "Cu"], "cartesian_positions_angstrom": [[-4.267, 6.455, -16.157], [-2.023, 10.754, -15.945], [-6.483, 5.253, -16.007], [-0.158, 4.292, -15.179], [0.171, 8.025, -15.254], [-2.257, 7.36, -15.149], [2.595, 8.102, -14.852], [-0.082, 1.979, -14.255], [-5.108, 9.728, -14.072], [-2.832, 9.331, -14.149], [0.654, 6.211, -13.968], [-0.083, 3.66, -12.546], [-0.117, 0.396, -12.372], [-3.951, 8.39, -12.259], [-5.999, 4.008, -11.4], [-2.101, 4.023, -11.35], [1.981, 4.002, -11.306], [1.847, 8.085, -11.277], [-1.863, 7.991, -11.206], [-2.012, 10.06, -9.93], [-2.011, 2.06, -9.913], [2.0, 6.088, -9.902], [-6.019, 5.934, -9.922], [-2.001, 5.971, -9.889], [-4.022, 2.038, -8.506], [0.004, 2.018, -8.516], [-4.015, 10.044, -8.52], [-4.021, 6.004, -8.507], [0.005, 6.008, -8.49], [-0.006, 8.043, -7.103], [-4.016, 8.028, -7.106], [4.004, 8.037, -7.097], [0.018, 4.007, -7.076], [-4.022, 4.015, -7.068], [-6.035, 4.015, -5.665], [2.02, 4.014, -5.664], [2.0, 8.032, -5.674], [-2.002, 4.015, -5.667], [-2.011, 8.03, -5.678], [-2.007, 10.037, -4.256], [-6.022, 6.022, -4.256], [2.007, 6.022, -4.256], [-2.007, 2.007, -4.256], [-2.007, 6.022, -4.256], [0.0, 10.037, -2.844], [-4.015, 6.022, -2.844], [-4.015, 10.037, -2.844], [0.0, 2.007, -2.844], [0.0, 6.022, -2.844], [-4.015, 4.015, -1.422], [-4.015, 8.029, -1.422], [0.0, 0.0, -1.422], [0.0, 4.015, -1.422], [0.0, 8.029, -1.422], [-6.022, 4.015, 0.0], [2.007, 4.015, 0.0], [2.007, 8.029, 0.0], [-2.007, 4.015, 0.0], [-2.007, 8.029, 0.0], [-2.007, 10.037, 1.411], [-6.022, 6.022, 1.411], [2.007, 6.022, 1.411], [-2.007, 2.007, 1.411], [-2.007, 6.022, 1.411], [0.0, 10.037, 2.822], [-4.015, 6.022, 2.822], [-4.015, 10.037, 2.822], [0.0, 2.007, 2.822], [0.0, 6.022, 2.822], [-4.015, 4.015, 4.245], [-4.015, 8.029, 4.245], [0.0, 0.0, 4.245], [0.0, 4.015, 4.245], [0.0, 8.029, 4.245], [-6.025, 4.019, 5.662], [2.005, 4.018, 5.664], [2.009, 8.023, 5.669], [-2.007, 4.007, 5.666], [-2.007, 8.022, 5.665], [-2.022, 10.037, 7.067], [-2.006, 6.012, 7.08], [-6.028, 6.026, 7.077], [-1.997, 2.001, 7.083], [2.005, 6.018, 7.09], [-0.009, 10.026, 8.46], [-4.019, 6.041, 8.477], [-4.017, 10.048, 8.503], [0.007, 2.001, 8.515], [-0.003, 5.98, 8.509], [-4.068, 4.018, 9.858], [-0.035, 8.015, 9.867], [-4.037, 8.042, 9.92], [-7.993, 4.017, 9.953], [0.024, 3.981, 9.977], [1.942, 8.062, 11.302], [-2.064, 4.003, 11.289], [-5.981, 4.072, 11.338], [-2.015, 7.993, 11.331], [-5.974, 7.977, 11.41], [-2.003, 10.062, 12.634], [-5.794, 5.968, 12.714], [1.952, 6.055, 12.671], [-2.207, 2.029, 12.706], [-1.996, 5.967, 12.715], [-4.976, 7.998, 13.834], [-0.062, 1.995, 13.811], [-3.992, 10.19, 13.998], [-0.121, 9.922, 14.227], [-0.046, 6.035, 14.175], [-3.825, 5.939, 14.268], [-7.654, 4.207, 15.196], [0.035, 3.84, 15.308], [-4.817, 4.02, 15.185], [-5.809, 8.117, 16.153], [0.21, 10.331, 16.721], [-4.826, 6.041, 16.804], [-1.621, 3.27, 16.966], [-6.331, 3.998, 17.072], [-0.367, 1.304, 17.454], [1.838, 5.509, 18.04], [-3.228, 10.014, 18.877], [-0.897, 5.065, 18.533], [-2.035, 7.514, 18.508], [-4.583, 7.674, 19.131], [-2.38, 1.655, 18.924], [0.374, 7.336, 19.249], [-6.23, 5.631, 18.85], [-0.82, 9.427, 18.693], [0.996, 3.755, 19.39], [-3.319, 5.669, 18.734], [2.753, 7.498, 18.87], [-4.02, 8.84, 21.144], [-2.081, 2.736, 21.05], [-0.223, 6.507, 21.396], [-6.272, 4.528, 20.984], [-1.96, 10.151, 21.182], [-0.048, 4.073, 21.488], [-2.299, 5.197, 20.956], [-4.352, 11.271, 21.18], [-4.154, 3.634, 22.087], [1.889, 5.654, 22.415], [-2.118, 7.739, 22.296], [-0.161, 1.621, 22.289], [-4.586, 7.812, 23.304], [-2.541, 1.793, 23.27], [0.29, 7.525, 23.595], [-5.767, 5.546, 23.108], [-0.951, 9.654, 23.379], [1.019, 3.563, 23.568], [-3.318, 5.716, 23.138], [2.749, 7.724, 23.481], [-4.121, 8.84, 25.411], [-1.988, 2.882, 25.396], [-0.172, 6.461, 25.757], [-6.108, 4.545, 25.259], [-1.97, 10.115, 25.587], [0.283, 3.503, 25.992], [-2.22, 5.258, 25.227], [-4.335, 11.354, 25.73]]}}, {"contact_face": "(110)", "contact_strains_percent": [3.7, 0.3], "area_angstrom2": 80.6, "formula": "Al25As40Cu40Ga20Se29", "electron_barrier_eV": 0.86, "hole_barrier_eV": 0.88, "interface_energy_J_per_m2": 0.32, "rough_electron_barriers_at_the_semiconductors_upper_and_lower_faces_from_the_field_in_its_middle_eV": [0.93, 0.79], "k_mesh": [4, 4, 1], "largest_force_eV_per_angstrom": 0.063, "relaxation_settled": true, "thickest_mixed_layer_angstrom": 0.0, "contact_atoms": 69, "contact_atoms_over_3.6_angstrom_from_the_semiconductors": 56, "structure_from_the_learned_potential": {"lattice_angstrom": [[4.015, 8.029, 0.0], [-8.029, 4.015, 0.0], [-2.587, 0.342, 40.7]], "species": ["Cu", "Cu", "Cu", "Cu", "Cu", "Se", "Cu", "Se", "Se", "Se", "Cu", "Cu", "Cu", "Se", "Se", "Se", "Se", "Cu", "Al", "Al", "Al", "Al", "Al", "As", "As", "As", "As", "As", "Ga", "Ga", "Ga", "Ga", "Ga", "As", "As", "As", "As", "As", "Al", "Al", "Al", "Al", "Al", "As", "As", "As", "As", "As", "Ga", "Ga", "Ga", "Ga", "Ga", "As", "As", "As", "As", "As", "Al", "Al", "Al", "Al", "Al", "As", "As", "As", "As", "As", "Ga", "Ga", "Ga", "Ga", "Ga", "As", "As", "As", "As", "As", "Al", "Al", "Al", "Al", "Al", "As", "As", "As", "As", "As", "Ga", "Ga", "Ga", "Ga", "Ga", "As", "As", "As", "As", "As", "Al", "Al", "Al", "Al", "Al", "Se", "Se", "Se", "Se", "Se", "Cu", "Cu", "Cu", "Cu", "Cu", "Se", "Se", "Se", "Se", "Cu", "Cu", "Cu", "Cu", "Cu", "Cu", "Cu", "Se", "Se", "Cu", "Cu", "Cu", "Cu", "Se", "Se", "Cu", "Cu", "Cu", "Cu", "Se", "Se", "Se", "Se", "Cu", "Cu", "Cu", "Cu", "Se", "Se", "Cu", "Cu", "Cu", "Cu", "Se", "Se", "Cu", "Cu"], "cartesian_positions_angstrom": [[3.49, 7.715, -15.104], [-6.388, 7.599, -15.347], [-4.657, 4.021, -14.823], [-2.584, 8.085, -14.703], [0.124, 7.109, -14.643], [-0.289, 4.744, -14.439], [-2.106, 3.046, -14.5], [-2.411, 10.492, -14.324], [-4.398, 6.449, -14.328], [1.625, 8.772, -13.827], [-3.712, 7.79, -12.457], [0.006, 4.144, -12.173], [1.213, 8.093, -11.554], [-2.175, 4.02, -11.312], [-1.636, 8.029, -11.304], [-6.317, 4.047, -11.285], [-5.858, 8.044, -11.289], [3.413, 8.085, -10.776], [1.98, 6.177, -9.984], [-2.042, 1.97, -9.966], [-1.972, 6.002, -9.913], [-2.013, 10.062, -9.908], [-6.029, 6.022, -9.878], [-4.036, 10.029, -8.534], [-3.997, 6.033, -8.527], [0.018, 6.012, -8.506], [-0.025, 2.02, -8.515], [-4.018, 2.01, -8.519], [-3.998, 12.038, -7.098], [-0.004, 8.03, -7.091], [-3.996, 4.028, -7.097], [-4.027, 8.027, -7.091], [-0.005, 4.025, -7.074], [-6.012, 4.016, -5.674], [2.006, 4.009, -5.663], [2.015, 8.029, -5.676], [-2.009, 4.017, -5.66], [-2.012, 8.031, -5.67], [-2.007, 10.037, -4.256], [-6.022, 6.022, -4.256], [2.007, 6.022, -4.256], [-2.007, 2.007, -4.256], [-2.007, 6.022, -4.256], [0.0, 10.037, -2.844], [-4.015, 6.022, -2.844], [-4.015, 10.037, -2.844], [0.0, 2.007, -2.844], [0.0, 6.022, -2.844], [-4.015, 4.015, -1.422], [-4.015, 8.029, -1.422], [0.0, 0.0, -1.422], [0.0, 4.015, -1.422], [0.0, 8.029, -1.422], [-6.022, 4.015, 0.0], [2.007, 4.015, 0.0], [2.007, 8.029, 0.0], [-2.007, 4.015, 0.0], [-2.007, 8.029, 0.0], [-2.007, 10.037, 1.411], [-6.022, 6.022, 1.411], [2.007, 6.022, 1.411], [-2.007, 2.007, 1.411], [-2.007, 6.022, 1.411], [0.0, 10.037, 2.822], [-4.015, 6.022, 2.822], [-4.015, 10.037, 2.822], [0.0, 2.007, 2.822], [0.0, 6.022, 2.822], [-4.015, 4.015, 4.245], [-4.015, 8.029, 4.245], [0.0, 0.0, 4.245], [0.0, 4.015, 4.245], [0.0, 8.029, 4.245], [-6.021, 4.011, 5.676], [2.008, 4.003, 5.668], [2.012, 8.024, 5.671], [-2.01, 4.01, 5.67], [-2.007, 8.033, 5.669], [2.017, 6.01, 7.072], [-2.014, 6.024, 7.07], [-2.01, 2.002, 7.082], [-6.032, 6.016, 7.09], [-2.0, 10.033, 7.092], [0.002, 6.009, 8.464], [-4.016, 6.042, 8.489], [-4.016, 10.019, 8.5], [0.008, 10.019, 8.506], [-0.014, 1.996, 8.508], [-4.002, 4.03, 9.887], [-0.005, 7.986, 9.909], [0.003, 4.027, 9.904], [3.99, 8.007, 9.919], [-4.005, 8.029, 9.952], [-6.016, 4.018, 11.279], [-1.998, 4.043, 11.324], [-1.977, 7.972, 11.364], [1.976, 7.979, 11.369], [1.987, 4.027, 11.364], [-2.07, 2.02, 12.663], [-1.927, 10.046, 12.65], [-5.994, 5.998, 12.698], [-2.07, 5.985, 12.828], [1.988, 5.994, 12.836], [-0.045, 1.968, 14.038], [-3.902, 9.953, 14.048], [0.01, 10.056, 14.093], [-4.086, 6.104, 14.161], [-0.048, 6.012, 14.343], [4.021, 8.018, 15.341], [-4.112, 4.025, 15.426], [0.197, 3.956, 15.446], [-2.906, 9.925, 16.342], [-0.568, 5.95, 16.879], [1.26, 2.701, 17.163], [-1.064, 8.583, 16.948], [-2.927, 4.826, 17.325], [3.096, 6.876, 17.297], [-0.494, 1.144, 17.592], [-6.235, 4.293, 17.16], [-4.349, 2.73, 17.612], [-2.781, 7.204, 17.77], [-3.02, 10.25, 18.751], [-4.812, 5.961, 18.561], [1.573, 3.884, 19.233], [-1.994, 1.862, 19.328], [0.184, 5.863, 19.182], [-1.139, 8.53, 19.324], [-3.285, 3.947, 19.59], [2.591, 6.135, 19.645], [0.381, 1.788, 19.922], [-5.892, 4.036, 19.828], [-4.004, 8.084, 19.713], [1.063, 7.935, 20.416], [-0.862, 3.958, 20.348], [-7.088, 4.557, 22.057], [-5.102, 8.694, 21.96], [3.002, 7.125, 21.856], [1.07, 3.072, 21.912], [-0.8, 8.945, 21.661], [-2.716, 4.985, 21.748], [-4.594, 3.345, 21.798], [-2.766, 7.405, 21.65], [1.066, 8.062, 22.975], [-0.722, 4.344, 22.843], [-5.808, 3.729, 23.945], [-3.827, 7.883, 23.939], [2.558, 6.17, 24.077], [0.322, 2.127, 24.017], [-1.378, 7.72, 23.738], [-3.237, 3.883, 23.937], [-2.045, 1.835, 24.361], [0.102, 5.991, 24.405], [-2.909, 9.873, 25.34], [-5.047, 5.832, 25.203]]}, "structure_relaxed_in_r2scan": {"lattice_angstrom": [[4.015, 8.029, 0.0], [-8.029, 4.015, 0.0], [-2.552, 0.363, 40.701]], "species": ["Cu", "Cu", "Cu", "Cu", "Cu", "Se", "Cu", "Se", "Se", "Se", "Cu", "Cu", "Cu", "Se", "Se", "Se", "Se", "Cu", "Al", "Al", "Al", "Al", "Al", "As", "As", "As", "As", "As", "Ga", "Ga", "Ga", "Ga", "Ga", "As", "As", "As", "As", "As", "Al", "Al", "Al", "Al", "Al", "As", "As", "As", "As", "As", "Ga", "Ga", "Ga", "Ga", "Ga", "As", "As", "As", "As", "As", "Al", "Al", "Al", "Al", "Al", "As", "As", "As", "As", "As", "Ga", "Ga", "Ga", "Ga", "Ga", "As", "As", "As", "As", "As", "Al", "Al", "Al", "Al", "Al", "As", "As", "As", "As", "As", "Ga", "Ga", "Ga", "Ga", "Ga", "As", "As", "As", "As", "As", "Al", "Al", "Al", "Al", "Al", "Se", "Se", "Se", "Se", "Se", "Cu", "Cu", "Cu", "Cu", "Cu", "Se", "Se", "Se", "Se", "Cu", "Cu", "Cu", "Cu", "Cu", "Cu", "Cu", "Se", "Se", "Cu", "Cu", "Cu", "Cu", "Se", "Se", "Cu", "Cu", "Cu", "Cu", "Se", "Se", "Se", "Se", "Cu", "Cu", "Cu", "Cu", "Se", "Se", "Cu", "Cu", "Cu", "Cu", "Se", "Se", "Cu", "Cu"], "cartesian_positions_angstrom": [[3.504, 7.716, -14.996], [-6.403, 7.588, -15.302], [-4.638, 4.016, -14.825], [-2.565, 8.05, -14.702], [0.199, 7.119, -14.601], [-0.311, 4.77, -14.449], [-2.105, 3.062, -14.55], [-2.374, 10.45, -14.332], [-4.399, 6.434, -14.332], [1.642, 8.817, -13.773], [-3.696, 7.768, -12.462], [0.005, 4.152, -12.19], [1.172, 8.079, -11.556], [-2.177, 4.04, -11.294], [-1.634, 8.022, -11.282], [-6.316, 4.053, -11.276], [-5.855, 8.061, -11.297], [3.393, 8.089, -10.786], [1.971, 6.165, -9.982], [-2.05, 1.999, -9.99], [-1.968, 6.008, -9.89], [-2.012, 10.063, -9.91], [-6.025, 6.028, -9.884], [-4.038, 10.024, -8.53], [-3.998, 6.039, -8.515], [0.024, 6.005, -8.488], [-0.03, 2.02, -8.527], [-4.014, 2.009, -8.516], [-4.004, 12.038, -7.109], [-0.005, 8.028, -7.093], [-4.001, 4.026, -7.1], [-4.032, 8.031, -7.085], [-0.014, 4.016, -7.07], [-6.015, 4.016, -5.679], [2.002, 4.008, -5.661], [2.013, 8.031, -5.679], [-2.016, 4.016, -5.659], [-2.013, 8.031, -5.671], [-2.007, 10.037, -4.256], [-6.022, 6.022, -4.256], [2.007, 6.022, -4.256], [-2.007, 2.007, -4.256], [-2.007, 6.022, -4.256], [0.0, 10.037, -2.844], [-4.015, 6.022, -2.844], [-4.015, 10.037, -2.844], [0.0, 2.007, -2.844], [0.0, 6.022, -2.844], [-4.015, 4.015, -1.422], [-4.015, 8.029, -1.422], [0.0, 0.0, -1.422], [0.0, 4.015, -1.422], [0.0, 8.029, -1.422], [-6.022, 4.015, 0.0], [2.007, 4.015, 0.0], [2.007, 8.029, 0.0], [-2.007, 4.015, 0.0], [-2.007, 8.029, 0.0], [-2.007, 10.037, 1.411], [-6.022, 6.022, 1.411], [2.007, 6.022, 1.411], [-2.007, 2.007, 1.411], [-2.007, 6.022, 1.411], [0.0, 10.037, 2.822], [-4.015, 6.022, 2.822], [-4.015, 10.037, 2.822], [0.0, 2.007, 2.822], [0.0, 6.022, 2.822], [-4.015, 4.015, 4.245], [-4.015, 8.029, 4.245], [0.0, 0.0, 4.245], [0.0, 4.015, 4.245], [0.0, 8.029, 4.245], [-6.022, 4.011, 5.67], [2.006, 4.004, 5.663], [2.011, 8.025, 5.664], [-2.01, 4.01, 5.665], [-2.007, 8.034, 5.663], [2.017, 6.011, 7.073], [-2.013, 6.024, 7.071], [-2.009, 2.002, 7.082], [-6.032, 6.016, 7.09], [-2.001, 10.034, 7.091], [0.004, 6.008, 8.464], [-4.017, 6.041, 8.489], [-4.012, 10.02, 8.5], [0.009, 10.017, 8.503], [-0.012, 1.999, 8.509], [-4.001, 4.026, 9.887], [-0.001, 7.986, 9.911], [0.005, 4.025, 9.912], [3.993, 8.007, 9.925], [-4.004, 8.028, 9.956], [-6.012, 4.013, 11.279], [-2.001, 4.045, 11.318], [-1.977, 7.977, 11.358], [1.98, 7.976, 11.363], [1.992, 4.027, 11.358], [-2.067, 2.019, 12.658], [-1.918, 10.044, 12.661], [-5.986, 5.994, 12.697], [-2.063, 5.986, 12.825], [1.988, 5.994, 12.839], [-0.04, 1.973, 14.016], [-3.9, 9.943, 14.043], [0.021, 10.037, 14.098], [-4.08, 6.103, 14.152], [-0.044, 6.038, 14.32], [4.0, 8.026, 15.341], [-4.108, 4.014, 15.425], [0.242, 3.972, 15.406], [-2.891, 9.929, 16.353], [-0.593, 5.918, 16.874], [1.246, 2.73, 17.157], [-1.067, 8.546, 16.938], [-2.944, 4.799, 17.339], [3.089, 6.859, 17.278], [-0.486, 1.136, 17.594], [-6.23, 4.317, 17.104], [-4.44, 2.704, 17.641], [-2.795, 7.171, 17.734], [-3.01, 10.381, 18.737], [-4.803, 5.972, 18.536], [1.583, 3.863, 19.235], [-1.978, 1.856, 19.337], [0.197, 5.853, 19.169], [-1.213, 8.52, 19.325], [-3.291, 3.915, 19.61], [2.607, 6.131, 19.646], [0.355, 1.795, 19.981], [-5.871, 4.097, 19.854], [-3.984, 8.123, 19.686], [1.03, 7.905, 20.374], [-0.852, 3.98, 20.375], [-7.08, 4.548, 22.084], [-5.066, 8.711, 21.963], [2.98, 7.144, 21.849], [1.075, 3.102, 21.933], [-0.782, 8.937, 21.65], [-2.693, 4.995, 21.752], [-4.585, 3.352, 21.805], [-2.78, 7.416, 21.628], [1.048, 8.039, 23.012], [-0.696, 4.403, 22.884], [-5.794, 3.671, 23.923], [-3.829, 7.846, 23.918], [2.571, 6.164, 24.071], [0.271, 2.137, 23.994], [-1.395, 7.704, 23.71], [-3.19, 3.87, 23.907], [-2.064, 1.814, 24.383], [0.115, 6.04, 24.466], [-2.843, 9.856, 25.335], [-5.03, 5.855, 25.173]]}}], "notes_on_the_results": {"notes": ["in 1 of its 3 cells the two crystals have mixed, so the interface isn't abrupt: the barrier there is that of the mixed layer found, and not of the contact's own crystal and face, and the interface energy includes the heat of that reaction, as far as this thin cell and short search let it go", "the search could add or remove atoms at the chemical potentials given, as if from a reservoir, and the interface energy includes what that gained; had the two crystals been their only source, with pure elements left over or the alloy's proportions shifted, the same cells would give 0.53 J/m², or less if those elements reacted in turn", "along (001) this ordered alloy is a stack of pure planes, and the search tried only three of each face's four endings, so which parent compound's layer meets the contact, and a surplus of up to a plane, may come from that limit or from only a slight preference"]}, "run_times": ["structure search with the learned potential PET-MAD, 3 runs (154 to 159 atoms): 732 to 929 s each on 16 vCPUs (AMD EPYC, Intel Xeon).", "r²SCAN relaxation in our DFT code, 3 runs (154 to 159 atoms): 234 to 305 s each on 16 vCPUs (AMD EPYC, Intel Xeon).", "r²SCAN single point in our DFT code (159 atoms): 1,023 s on 60 vCPUs (AMD EPYC).", "r²SCAN single point in our DFT code, 2 runs (154 to 159 atoms): 235 to 316 s each on 60 vCPUs (AMD EPYC)."]}